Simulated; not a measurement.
{"material": "amorphous Al₀.₅Ca₀.₅O₀.₇₆N₀.₃₃ on 4H-SiC", "family": "amorphous insulators on GaN and silicon carbide", "design": {"channel": "4H-SiC", "host": "Al", "guest": "Ca", "share": 0.5, "nitrogen": 0.3}, "what": "one periodic stack of amorphous Al₀.₅Ca₀.₅O₀.₇₆N₀.₃₃ and 4H-SiC(0001), with two interfaces", "formula": "Al28Ca28C120H24N22O49Si120", "method": "Quenched from the melt with the learned potential PET-MAD, and partly relaxed in r²SCAN with the channel's inner planes held. The barriers use this stack's line-up, HSE06 edges for the channel, and dielectric-dependent PBE0 edges for the vibrating glass. The channel is two mirrored halves, whose backs are capped with hydrogen and face each other across a gap.", "check_against_measurements": {"summary": "Barriers for holes were compared with 18 photoemission values from three groups, mostly of simple oxides on GaN. A change of insulator within one group's values was 0.63 eV off, against 1.03 eV for predicting no change, but among the metal oxides alone it was hardly better than predicting no change. Barriers for electrons failed the same check (1.6 eV off, no better than no change), and oxynitrides, the interface's own dipole and the other properties are unchecked.", "properties": {"barrier for holes": {"bar": "missed, with an error in a change of 0.63 eV, where 0.5 was allowed and predicting no change gives 1.03", "least_change_taken_as_resolved": "0.65 eV"}}, "failed": {"barrier for electrons": "an error in a change of 1.63 eV, against a bar of 0.50 and 1.60 for predicting no change"}}, "known_limit": "Against 12 measured cases on GaN and SiC, ten of this method's conduction edges were within about 0.8 eV, as often high as low. MgO's was about 3 eV too low, and that of an oxide of Al and Ti 1.5 eV too high. So a change in the barrier for electrons between insulators was no better than predicting none.", "caveats": ["By our own rule, a cell is partly crystallised if its cations' strongest Bragg peak is over half a perfect crystal's. Glassy ones have 0.15 to 0.4 of it, and some lie between.", "The hybrid's gaps of these glasses can miss those of real films by about 2 eV either way. Silica's is 9.9 eV against a measured 8.9 (Afanas'ev and Stesmans, 2000), and MgO's barriers on GaN are 2.3 eV for holes and 0.1 for electrons, against a measured 1.2 and 2.8 (Supardan and colleagues, 2019)."], "against_photoemission": "This very pair wasn't compared. In the check's Al₂O₃ on 4H-SiC, the insulator's conduction edge over the channel's valence edge is 0.82 eV below one group's measured value, and the barrier for holes is 0.71 eV above one group's measured value. In the check's Al₂Hf₂O₇ on 4H-SiC, the insulator's conduction edge over the channel's valence edge is 0.24 eV below one group's measured value, and the barrier for holes is 1.01 eV above one group's measured value. Nitrogen moves the valence edge, and this design may miss by another amount.", "quench_ps": 13.8, "partly_crystallised": false, "strongest_bragg_peak_of_the_cations": 0.151, "barriers_ev": {"electrons": -0.792, "holes": 2.008}, "r2scan_gap_at_one_k_point_ev": 1.222, "largest_force_left_ev_angstrom": 0.027, "structure_from_learned_potential": {"lattice_angstrom": [[9.228, 5.328, 0.0], [-9.228, 5.328, 0.0], [0.0, 0.0, 48.55]], "sites_fractional": [["Si", 0.0007, 0.5025, 0.5634], ["Si", 0.1705, 0.8377, 0.5632], ["Si", 0.0025, 0.9986, 0.5645], ["Si", 0.1634, 0.3313, 0.5639], ["Si", 0.3344, 0.6684, 0.5566], ["Si", 0.335, 0.1718, 0.5669], ["Si", 0.5017, 0.5035, 0.5657], ["Si", 0.6706, 0.8375, 0.5658], ["Si", 0.5004, 0.0043, 0.5682], ["Si", 0.6693, 0.3348, 0.5627], ["Si", 0.8345, 0.6673, 0.5655], ["Si", 0.8348, 0.1642, 0.5673], ["C", 0.1678, 0.6682, 0.5504], ["C", 0.3361, 0.0047, 0.552], ["C", 0.1693, 0.1689, 0.5512], ["C", 0.3332, 0.4998, 0.5518], ["C", 0.5017, 0.8367, 0.5528], ["C", 0.5013, 0.3376, 0.5518], ["C", 0.6672, 0.669, 0.5523], ["C", 0.8342, 0.0002, 0.5516], ["C", 0.6685, 0.1656, 0.5522], ["C", 0.8353, 0.5025, 0.5509], ["C", 0.0008, 0.8312, 0.5511], ["C", 0.9992, 0.3346, 0.5517], ["Si", 0.1661, 0.6669, 0.5114], ["Si", 0.3343, 0.0022, 0.5133], ["Si", 0.1671, 0.1665, 0.5129], ["Si", 0.3333, 0.4988, 0.512], ["Si", 0.5014, 0.8355, 0.5125], ["Si", 0.4999, 0.3338, 0.513], ["Si", 0.6675, 0.6672, 0.5132], ["Si", 0.8335, 0.0001, 0.5131], ["Si", 0.6669, 0.166, 0.5134], ["Si", 0.8332, 0.5003, 0.5124], ["Si", 0.9997, 0.8333, 0.5127], ["Si", 0.9985, 0.3322, 0.5129], ["C", 0.1667, 0.5, 0.4997], ["C", 0.3333, 0.8333, 0.4997], ["C", 0.1667, 1.0, 0.4997], ["C", 0.3333, 0.3333, 0.4997], ["C", 0.5, 0.6667, 0.4997], ["C", 0.5, 0.1667, 0.4997], ["C", 0.6667, 0.5, 0.4997], ["C", 0.8333, 0.8333, 0.4997], ["C", 0.6667, 1.0, 0.4997], ["C", 0.8333, 0.3333, 0.4997], ["C", 0.0, 0.6667, 0.4997], ["C", 0.0, 0.1667, 0.4997], ["Si", 0.1667, 0.5, 0.4607], ["Si", 0.3333, 0.8333, 0.4607], ["Si", 0.1667, 1.0, 0.4607], ["Si", 0.3333, 0.3333, 0.4607], ["Si", 0.5, 0.6667, 0.4607], ["Si", 0.5, 0.1667, 0.4607], ["Si", 0.6667, 0.5, 0.4607], ["Si", 0.8333, 0.8333, 0.4607], ["Si", 0.6667, 1.0, 0.4607], ["Si", 0.8333, 0.3333, 0.4607], ["Si", 0.0, 0.6667, 0.4607], ["Si", 0.0, 0.1667, 0.4607], ["C", 0.1667, 0.6667, 0.4477], ["C", 0.3333, 0.0, 0.4477], ["C", 0.1667, 0.1667, 0.4477], ["C", 0.3333, 0.5, 0.4477], ["C", 0.5, 0.8333, 0.4477], ["C", 0.5, 0.3333, 0.4477], ["C", 0.6667, 0.6667, 0.4477], ["C", 0.8333, 0.0, 0.4477], ["C", 0.6667, 0.1667, 0.4477], ["C", 0.8333, 0.5, 0.4477], ["C", 0.0, 0.8333, 0.4477], ["C", 0.0, 0.3333, 0.4477], ["Si", 0.1667, 0.6667, 0.4089], ["Si", 0.3333, 0.0, 0.4089], ["Si", 0.1667, 0.1667, 0.4089], ["Si", 0.3333, 0.5, 0.4089], ["Si", 0.5, 0.8333, 0.4089], ["Si", 0.5, 0.3333, 0.4089], ["Si", 0.6667, 0.6667, 0.4089], ["Si", 0.8333, 0.0, 0.4089], ["Si", 0.6667, 0.1667, 0.4089], ["Si", 0.8333, 0.5, 0.4089], ["Si", 0.0, 0.8333, 0.4089], ["Si", 0.0, 0.3333, 0.4089], ["C", 1.0, 0.5, 0.396], ["C", 0.1667, 0.8333, 0.396], ["C", 0.0, 0.0, 0.396], ["C", 0.1667, 0.3333, 0.396], ["C", 0.3333, 0.6667, 0.396], ["C", 0.3333, 0.1667, 0.396], ["C", 0.5, 0.5, 0.396], ["C", 0.6667, 0.8333, 0.396], ["C", 0.5, 1.0, 0.396], ["C", 0.6667, 0.3333, 0.396], ["C", 0.8333, 0.6667, 0.396], ["C", 0.8333, 0.1667, 0.396], ["Si", 1.0, 0.5, 0.357], ["Si", 0.1667, 0.8333, 0.357], ["Si", 0.0, 0.0, 0.357], ["Si", 0.1667, 0.3333, 0.357], ["Si", 0.3333, 0.6667, 0.357], ["Si", 0.3333, 0.1667, 0.357], ["Si", 0.5, 0.5, 0.357], ["Si", 0.6667, 0.8333, 0.357], ["Si", 0.5, 1.0, 0.357], ["Si", 0.6667, 0.3333, 0.357], ["Si", 0.8333, 0.6667, 0.357], ["Si", 0.8333, 0.1667, 0.357], ["C", 0.1667, 0.6667, 0.344], ["C", 0.3333, 0.0, 0.344], ["C", 0.1667, 0.1667, 0.344], ["C", 0.3333, 0.5, 0.344], ["C", 0.5, 0.8333, 0.344], ["C", 0.5, 0.3333, 0.344], ["C", 0.6667, 0.6667, 0.344], ["C", 0.8333, 0.0, 0.344], ["C", 0.6667, 0.1667, 0.344], ["C", 0.8333, 0.5, 0.344], ["C", 0.0, 0.8333, 0.344], ["C", 0.0, 0.3333, 0.344], ["H", 0.1667, 0.6667, 0.322], ["H", 0.3333, 0.0, 0.322], ["H", 0.1667, 0.1667, 0.322], ["H", 0.3333, 0.5, 0.322], ["H", 0.5, 0.8333, 0.322], ["H", 0.5, 0.3333, 0.322], ["H", 0.6667, 0.6667, 0.322], ["H", 0.8333, 0.0, 0.322], ["H", 0.6667, 0.1667, 0.322], ["H", 0.8333, 0.5, 0.322], ["H", 0.0, 0.8333, 0.322], ["H", 0.0, 0.3333, 0.322], ["Si", 0.9965, 0.5012, 0.9998], ["Si", 0.1634, 0.8348, 0.0002], ["Si", 0.0019, 0.0003, 0.9994], ["Si", 0.1665, 0.3371, 0.0011], ["Si", 0.3326, 0.6747, 0.9958], ["Si", 0.3355, 0.1723, 0.9965], ["Si", 0.4986, 0.5011, 0.0025], ["Si", 0.6656, 0.8301, 0.9999], ["Si", 0.4999, 0.0025, 0.9976], ["Si", 0.6685, 0.3373, 0.0014], ["Si", 0.8308, 0.6651, 0.001], ["Si", 0.8361, 0.1676, 0.9993], ["C", 0.1655, 0.6686, 0.0121], ["C", 0.3329, 0.0027, 0.0116], ["C", 0.1685, 0.1694, 0.0122], ["C", 0.3316, 0.5058, 0.0123], ["C", 0.5002, 0.836, 0.0115], ["C", 0.4991, 0.3336, 0.0135], ["C", 0.6661, 0.6672, 0.0144], ["C", 0.8333, 0.9998, 0.0123], ["C", 0.668, 0.1669, 0.012], ["C", 0.8332, 0.5014, 0.0141], ["C", 0.9987, 0.8339, 0.0133], ["C", 0.9985, 0.3344, 0.0131], ["Si", 0.1671, 0.6672, 0.0512], ["Si", 0.3334, 0.0007, 0.0509], ["Si", 0.1676, 0.1669, 0.0513], ["Si", 0.3327, 0.5018, 0.0515], ["Si", 0.4995, 0.8337, 0.0509], ["Si", 0.4992, 0.3326, 0.0519], ["Si", 0.6668, 0.667, 0.0525], ["Si", 0.8333, 0.0, 0.0515], ["Si", 0.6667, 0.1658, 0.0514], ["Si", 0.8334, 0.5004, 0.0523], ["Si", 0.0001, 0.8336, 0.0519], ["Si", 0.9994, 0.3333, 0.0518], ["C", 0.1667, 0.5, 0.0647], ["C", 0.3333, 0.8333, 0.0647], ["C", 0.1667, 1.0, 0.0647], ["C", 0.3333, 0.3333, 0.0647], ["C", 0.5, 0.6667, 0.0647], ["C", 0.5, 0.1667, 0.0647], ["C", 0.6667, 0.5, 0.0647], ["C", 0.8333, 0.8333, 0.0647], ["C", 0.6667, 1.0, 0.0647], ["C", 0.8333, 0.3333, 0.0647], ["C", 0.0, 0.6667, 0.0647], ["C", 0.0, 0.1667, 0.0647], ["Si", 0.1667, 0.5, 0.1037], ["Si", 0.3333, 0.8333, 0.1037], ["Si", 0.1667, 1.0, 0.1037], ["Si", 0.3333, 0.3333, 0.1037], ["Si", 0.5, 0.6667, 0.1037], ["Si", 0.5, 0.1667, 0.1037], ["Si", 0.6667, 0.5, 0.1037], ["Si", 0.8333, 0.8333, 0.1037], ["Si", 0.6667, 1.0, 0.1037], ["Si", 0.8333, 0.3333, 0.1037], ["Si", 0.0, 0.6667, 0.1037], ["Si", 0.0, 0.1667, 0.1037], ["C", 0.1667, 0.6667, 0.1167], ["C", 0.3333, 0.0, 0.1167], ["C", 0.1667, 0.1667, 0.1167], ["C", 0.3333, 0.5, 0.1167], ["C", 0.5, 0.8333, 0.1167], ["C", 0.5, 0.3333, 0.1167], ["C", 0.6667, 0.6667, 0.1167], ["C", 0.8333, 0.0, 0.1167], ["C", 0.6667, 0.1667, 0.1167], ["C", 0.8333, 0.5, 0.1167], ["C", 0.0, 0.8333, 0.1167], ["C", 0.0, 0.3333, 0.1167], ["Si", 0.1667, 0.6667, 0.1556], ["Si", 0.3333, 0.0, 0.1556], ["Si", 0.1667, 0.1667, 0.1556], ["Si", 0.3333, 0.5, 0.1556], ["Si", 0.5, 0.8333, 0.1556], ["Si", 0.5, 0.3333, 0.1556], ["Si", 0.6667, 0.6667, 0.1556], ["Si", 0.8333, 0.0, 0.1556], ["Si", 0.6667, 0.1667, 0.1556], ["Si", 0.8333, 0.5, 0.1556], ["Si", 0.0, 0.8333, 0.1556], ["Si", 0.0, 0.3333, 0.1556], ["C", 1.0, 0.5, 0.1684], ["C", 0.1667, 0.8333, 0.1684], ["C", 0.0, 0.0, 0.1684], ["C", 0.1667, 0.3333, 0.1684], ["C", 0.3333, 0.6667, 0.1684], ["C", 0.3333, 0.1667, 0.1684], ["C", 0.5, 0.5, 0.1684], ["C", 0.6667, 0.8333, 0.1684], ["C", 0.5, 1.0, 0.1684], ["C", 0.6667, 0.3333, 0.1684], ["C", 0.8333, 0.6667, 0.1684], ["C", 0.8333, 0.1667, 0.1684], ["Si", 1.0, 0.5, 0.2074], ["Si", 0.1667, 0.8333, 0.2074], ["Si", 0.0, 0.0, 0.2074], ["Si", 0.1667, 0.3333, 0.2074], ["Si", 0.3333, 0.6667, 0.2074], ["Si", 0.3333, 0.1667, 0.2074], ["Si", 0.5, 0.5, 0.2074], ["Si", 0.6667, 0.8333, 0.2074], ["Si", 0.5, 1.0, 0.2074], ["Si", 0.6667, 0.3333, 0.2074], ["Si", 0.8333, 0.6667, 0.2074], ["Si", 0.8333, 0.1667, 0.2074], ["C", 0.1667, 0.6667, 0.2204], ["C", 0.3333, 0.0, 0.2204], ["C", 0.1667, 0.1667, 0.2204], ["C", 0.3333, 0.5, 0.2204], ["C", 0.5, 0.8333, 0.2204], ["C", 0.5, 0.3333, 0.2204], ["C", 0.6667, 0.6667, 0.2204], ["C", 0.8333, 0.0, 0.2204], ["C", 0.6667, 0.1667, 0.2204], ["C", 0.8333, 0.5, 0.2204], ["C", 0.0, 0.8333, 0.2204], ["C", 0.0, 0.3333, 0.2204], ["H", 0.1667, 0.6667, 0.2425], ["H", 0.3333, 0.0, 0.2425], ["H", 0.1667, 0.1667, 0.2425], ["H", 0.3333, 0.5, 0.2425], ["H", 0.5, 0.8333, 0.2425], ["H", 0.5, 0.3333, 0.2425], ["H", 0.6667, 0.6667, 0.2425], ["H", 0.8333, 0.0, 0.2425], ["H", 0.6667, 0.1667, 0.2425], ["H", 0.8333, 0.5, 0.2425], ["H", 0.0, 0.8333, 0.2425], ["H", 0.0, 0.3333, 0.2425], ["Al", 0.3201, 0.8538, 0.9489], ["Al", 0.5265, 0.99, 0.7987], ["O", 0.6372, 0.6915, 0.7805], ["O", 0.0771, 0.7377, 0.6486], ["O", 0.2768, 0.496, 0.9014], ["N", 0.2839, 0.0292, 0.7344], ["N", 0.0498, 0.5832, 0.8961], ["O", 0.0228, 0.2068, 0.7058], ["Ca", 0.1979, 0.0616, 0.9268], ["O", 0.8512, 0.2372, 0.6612], ["Al", 0.1285, 0.994, 0.8419], ["Al", 0.2669, 0.7975, 0.839], ["O", 1.0, 0.153, 0.7731], ["Ca", 0.3499, 0.3872, 0.9373], ["N", 0.2532, 0.1752, 0.7858], ["O", 0.7184, 0.4734, 0.7728], ["Ca", 0.7397, 0.305, 0.747], ["N", 0.325, 0.693, 0.9609], ["O", 0.6705, 0.3355, 0.5966], ["O", 0.1595, 0.3255, 0.5976], ["Ca", 0.9762, 0.6309, 0.7873], ["Al", 0.6395, 0.3195, 0.8007], ["N", 0.9669, 0.8103, 0.9122], ["N", 0.6319, 0.5673, 0.9165], ["Ca", 0.6538, 0.496, 0.6268], ["O", 0.0006, 0.866, 0.7699], ["N", 0.5371, 0.1559, 0.78], ["Ca", 0.417, 0.6369, 0.7659], ["O", 0.4996, 0.8166, 0.6668], ["O", 0.6638, 0.8092, 0.966], ["N", 0.0937, 0.1576, 0.6497], ["Al", 0.0999, 0.3767, 0.723], ["O", 0.6786, 0.4207, 0.8702], ["O", 0.3798, 0.2696, 0.8966], ["O", 0.087, 0.703, 0.7432], ["O", 0.2806, 0.8948, 0.9143], ["Ca", 0.6621, 0.0216, 0.6358], ["Al", 0.1056, 0.7775, 0.8955], ["N", 0.2568, 0.424, 0.8042], ["N", 0.0117, 0.9991, 0.5986], ["Ca", 0.256, 0.7016, 0.6719], ["Ca", 0.4763, 0.6897, 0.6258], ["O", 0.5823, 0.2564, 0.6461], ["O", 0.1517, 0.8377, 0.9649], ["O", 0.6705, 0.3354, 0.9678], ["O", 0.6385, 0.7764, 0.7179], ["Ca", 0.6761, 0.9824, 0.9385], ["O", 0.4487, 0.8511, 0.7735], ["O", 0.9781, 0.3987, 0.7452], ["Al", 0.9754, 0.8229, 0.9508], ["O", 0.8068, 0.3558, 0.8141], ["Ca", 0.4592, 0.948, 0.7327], ["N", 0.3546, 0.19, 0.9613], ["Al", 0.0177, 0.159, 0.6134], ["N", 0.6656, 0.665, 0.6577], ["Ca", 0.1759, 0.9853, 0.6256], ["Ca", 0.83, 0.4893, 0.9358], ["N", 0.5051, 0.0131, 0.6028], ["Ca", 0.4126, 0.0885, 0.873], ["Al", 0.1839, 0.5539, 0.8794], ["Al", 0.5713, 0.3856, 0.9007], ["O", 0.0833, 0.4051, 0.8527], ["O", 0.7035, 0.8606, 0.9054], ["Al", 0.6648, 0.5349, 0.8466], ["O", 0.5995, 0.2509, 0.9169], ["O", 0.9882, 0.8767, 0.7126], ["O", 0.1555, 0.3321, 0.9667], ["Al", 0.5127, 0.1801, 0.6132], ["Ca", 0.831, 0.8357, 0.6254], ["N", 0.3516, 0.1853, 0.6021], ["Ca", 0.4967, 0.6849, 0.8881], ["Ca", 0.8581, 0.351, 0.6236], ["N", 0.4948, 0.0114, 0.9615], ["O", 0.0102, 0.5266, 0.5969], ["Ca", 0.7564, 0.6692, 0.7371], ["O", 0.4129, 0.9647, 0.828], ["N", 0.3263, 0.6753, 0.8545], ["Al", 0.6569, 0.6468, 0.9521], ["Al", 0.7769, 0.7474, 0.8992], ["O", 0.855, 0.1629, 0.9646], ["O", 0.6712, 0.1178, 0.7197], ["Ca", 0.9034, 0.2154, 0.811], ["Al", 0.0537, 0.0302, 0.7864], ["Al", 0.0148, 0.1641, 0.9519], ["O", 0.1745, 0.8219, 0.5964], ["O", 0.9908, 0.9862, 0.8212], ["Al", 0.6417, 0.7909, 0.6809], ["O", 0.4886, 0.5109, 0.5994], ["N", 0.8536, 0.1647, 0.6022], ["Al", 0.1865, 0.3031, 0.7737], ["O", 0.2583, 0.178, 0.8444], ["N", 0.8222, 0.5067, 0.7098], ["Ca", 0.7011, 0.2784, 0.6855], ["O", 0.8025, 0.6343, 0.8207], ["Ca", 0.1855, 0.2823, 0.8792], ["N", 0.5372, 0.4076, 0.8182], ["N", 0.8254, 0.6645, 0.9658], ["Al", 0.9981, 0.5461, 0.7229], ["O", 0.6616, 0.8388, 0.5994], ["O", 0.2474, 0.623, 0.6302], ["O", 0.1341, 0.5299, 0.703], ["Al", 0.5216, 0.1918, 0.9507], ["Al", 0.2152, 0.5333, 0.8277], ["Ca", 0.3133, 0.3423, 0.6288], ["Al", 0.6612, 0.5612, 0.7952], ["Al", 0.1008, 0.8727, 0.7393], ["O", 0.6864, 0.6917, 0.8632], ["Al", 0.1263, 0.6747, 0.6184], ["Ca", 0.1429, 0.5087, 0.9382], ["O", 0.248, 0.3997, 0.743], ["Ca", 0.7383, 0.8396, 0.8222], ["Ca", 0.8915, 0.6972, 0.679], ["Ca", 0.9094, 0.4838, 0.8542], ["Ca", 0.1669, 0.104, 0.6996], ["Al", 0.9475, 0.1519, 0.671], ["O", 0.8265, 0.6601, 0.5989], ["O", 0.505, 0.5127, 0.9691], ["N", 0.1652, 0.8705, 0.8599], ["O", 0.1405, 0.6455, 0.8164], ["Al", 0.3363, 0.3045, 0.8159], ["O", 0.696, 0.0156, 0.8104], ["O", 0.0828, 0.1962, 0.9186], ["N", 0.0074, 0.9991, 0.9638], ["Al", 0.3634, 0.1221, 0.7663], ["O", 0.9821, 0.4932, 0.9667], ["O", 0.8023, 0.9682, 0.6746], ["Ca", 0.8115, 0.0167, 0.7258]]}, "structure_after_r2scan": {"lattice_angstrom": [[9.228, 5.328, 0.0], [-9.228, 5.328, 0.0], [0.0, 0.0, 48.55]], "sites_fractional": [["Si", 0.0001, 0.5007, 0.5634], ["Si", 0.1694, 0.8354, 0.5632], ["Si", 0.0027, 0.9972, 0.5646], ["Si", 0.163, 0.3299, 0.5639], ["Si", 0.3336, 0.667, 0.5568], ["Si", 0.3352, 0.1706, 0.5668], ["Si", 0.5014, 0.5024, 0.5654], ["Si", 0.6703, 0.836, 0.5657], ["Si", 0.4993, 0.002, 0.5679], ["Si", 0.6694, 0.3333, 0.5627], ["Si", 0.834, 0.6656, 0.5653], ["Si", 0.835, 0.1629, 0.5672], ["C", 0.1671, 0.6667, 0.5504], ["C", 0.335, 0.0027, 0.5522], ["C", 0.169, 0.1677, 0.5514], ["C", 0.3326, 0.4985, 0.5519], ["C", 0.5015, 0.8353, 0.5528], ["C", 0.5017, 0.3364, 0.5519], ["C", 0.6672, 0.668, 0.5524], ["C", 0.8344, 0.999, 0.5517], ["C", 0.6681, 0.1643, 0.5523], ["C", 0.8348, 0.5009, 0.5511], ["C", 0.0006, 0.83, 0.5513], ["C", 0.999, 0.3334, 0.5519], ["Si", 0.1661, 0.6665, 0.5113], ["Si", 0.334, 0.0018, 0.5133], ["Si", 0.167, 0.1662, 0.5129], ["Si", 0.3331, 0.4988, 0.5119], ["Si", 0.501, 0.8349, 0.5124], ["Si", 0.5, 0.3337, 0.513], ["Si", 0.6675, 0.667, 0.5132], ["Si", 0.8336, 0.9998, 0.5132], ["Si", 0.6669, 0.1657, 0.5134], ["Si", 0.8332, 0.4999, 0.5125], ["Si", 0.9998, 0.8331, 0.5127], ["Si", 0.9984, 0.332, 0.5129], ["C", 0.1667, 0.5, 0.4997], ["C", 0.3333, 0.8333, 0.4997], ["C", 0.1667, 1.0, 0.4997], ["C", 0.3333, 0.3333, 0.4997], ["C", 0.5, 0.6667, 0.4997], ["C", 0.5, 0.1667, 0.4997], ["C", 0.6667, 0.5, 0.4997], ["C", 0.8333, 0.8333, 0.4997], ["C", 0.6667, 1.0, 0.4997], ["C", 0.8333, 0.3333, 0.4997], ["C", 0.0, 0.6667, 0.4997], ["C", 0.0, 0.1667, 0.4997], ["Si", 0.1667, 0.5, 0.4607], ["Si", 0.3333, 0.8333, 0.4607], ["Si", 0.1667, 1.0, 0.4607], ["Si", 0.3333, 0.3333, 0.4607], ["Si", 0.5, 0.6667, 0.4607], ["Si", 0.5, 0.1667, 0.4607], ["Si", 0.6667, 0.5, 0.4607], ["Si", 0.8333, 0.8333, 0.4607], ["Si", 0.6667, 1.0, 0.4607], ["Si", 0.8333, 0.3333, 0.4607], ["Si", 0.0, 0.6667, 0.4607], ["Si", 0.0, 0.1667, 0.4607], ["C", 0.1667, 0.6667, 0.4477], ["C", 0.3333, 0.0, 0.4477], ["C", 0.1667, 0.1667, 0.4477], ["C", 0.3333, 0.5, 0.4477], ["C", 0.5, 0.8333, 0.4477], ["C", 0.5, 0.3333, 0.4477], ["C", 0.6667, 0.6667, 0.4477], ["C", 0.8333, 0.0, 0.4477], ["C", 0.6667, 0.1667, 0.4477], ["C", 0.8333, 0.5, 0.4477], ["C", 0.0, 0.8333, 0.4477], ["C", 0.0, 0.3333, 0.4477], ["Si", 0.1667, 0.6667, 0.4089], ["Si", 0.3333, 0.0, 0.4089], ["Si", 0.1667, 0.1667, 0.4089], ["Si", 0.3333, 0.5, 0.4089], ["Si", 0.5, 0.8333, 0.4089], ["Si", 0.5, 0.3333, 0.4089], ["Si", 0.6667, 0.6667, 0.4089], ["Si", 0.8333, 0.0, 0.4089], ["Si", 0.6667, 0.1667, 0.4089], ["Si", 0.8333, 0.5, 0.4089], ["Si", 0.0, 0.8333, 0.4089], ["Si", 0.0, 0.3333, 0.4089], ["C", 1.0, 0.5, 0.396], ["C", 0.1667, 0.8333, 0.396], ["C", 0.0, 0.0, 0.396], ["C", 0.1667, 0.3333, 0.396], ["C", 0.3333, 0.6667, 0.396], ["C", 0.3333, 0.1667, 0.396], ["C", 0.5, 0.5, 0.396], ["C", 0.6667, 0.8333, 0.396], ["C", 0.5, 1.0, 0.396], ["C", 0.6667, 0.3333, 0.396], ["C", 0.8333, 0.6667, 0.396], ["C", 0.8333, 0.1667, 0.396], ["Si", 1.0, 0.5, 0.357], ["Si", 0.1667, 0.8333, 0.357], ["Si", 0.0, 0.0, 0.357], ["Si", 0.1667, 0.3333, 0.357], ["Si", 0.3333, 0.6667, 0.357], ["Si", 0.3333, 0.1667, 0.357], ["Si", 0.5, 0.5, 0.357], ["Si", 0.6667, 0.8333, 0.357], ["Si", 0.5, 1.0, 0.357], ["Si", 0.6667, 0.3333, 0.357], ["Si", 0.8333, 0.6667, 0.357], ["Si", 0.8333, 0.1667, 0.357], ["C", 0.1667, 0.6667, 0.344], ["C", 0.3333, 0.0, 0.344], ["C", 0.1667, 0.1667, 0.344], ["C", 0.3333, 0.5, 0.344], ["C", 0.5, 0.8333, 0.344], ["C", 0.5, 0.3333, 0.344], ["C", 0.6667, 0.6667, 0.344], ["C", 0.8333, 0.0, 0.344], ["C", 0.6667, 0.1667, 0.344], ["C", 0.8333, 0.5, 0.344], ["C", 0.0, 0.8333, 0.344], ["C", 0.0, 0.3333, 0.344], ["H", 0.1667, 0.6667, 0.322], ["H", 0.3333, 0.0, 0.322], ["H", 0.1667, 0.1667, 0.322], ["H", 0.3333, 0.5, 0.322], ["H", 0.5, 0.8333, 0.322], ["H", 0.5, 0.3333, 0.322], ["H", 0.6667, 0.6667, 0.322], ["H", 0.8333, 0.0, 0.322], ["H", 0.6667, 0.1667, 0.322], ["H", 0.8333, 0.5, 0.322], ["H", 0.0, 0.8333, 0.322], ["H", 0.0, 0.3333, 0.322], ["Si", 0.996, 0.4992, 0.0001], ["Si", 0.1627, 0.8328, 0.0005], ["Si", 0.0007, 0.9979, 0.9997], ["Si", 0.1658, 0.3346, 0.0014], ["Si", 0.3318, 0.672, 0.9963], ["Si", 0.3353, 0.1703, 0.9971], ["Si", 0.4976, 0.4989, 0.0027], ["Si", 0.6646, 0.8277, 0.0003], ["Si", 0.4993, 1.0, 0.9981], ["Si", 0.668, 0.3352, 0.0014], ["Si", 0.8297, 0.6624, 0.0013], ["Si", 0.8352, 0.1658, 0.9996], ["C", 0.1649, 0.6669, 0.0122], ["C", 0.3322, 0.0004, 0.0117], ["C", 0.1675, 0.1673, 0.0123], ["C", 0.3308, 0.5032, 0.0124], ["C", 0.4998, 0.8339, 0.0117], ["C", 0.4992, 0.3323, 0.0135], ["C", 0.6652, 0.6651, 0.0145], ["C", 0.8323, 0.9977, 0.0124], ["C", 0.6674, 0.1654, 0.012], ["C", 0.8325, 0.4992, 0.0141], ["C", 0.998, 0.8317, 0.0133], ["C", 0.9984, 0.3329, 0.0131], ["Si", 0.1668, 0.6668, 0.0513], ["Si", 0.3332, 0.0002, 0.0511], ["Si", 0.1674, 0.1665, 0.0514], ["Si", 0.3324, 0.5012, 0.0516], ["Si", 0.4994, 0.8333, 0.0511], ["Si", 0.4993, 0.3324, 0.052], ["Si", 0.6666, 0.6665, 0.0526], ["Si", 0.8329, 0.9996, 0.0516], ["Si", 0.6667, 0.1656, 0.0515], ["Si", 0.8332, 0.4999, 0.0523], ["Si", 0.9998, 0.8331, 0.052], ["Si", 0.9993, 0.333, 0.0519], ["C", 0.1667, 0.5, 0.0647], ["C", 0.3333, 0.8333, 0.0647], ["C", 0.1667, 1.0, 0.0647], ["C", 0.3333, 0.3333, 0.0647], ["C", 0.5, 0.6667, 0.0647], ["C", 0.5, 0.1667, 0.0647], ["C", 0.6667, 0.5, 0.0647], ["C", 0.8333, 0.8333, 0.0647], ["C", 0.6667, 1.0, 0.0647], ["C", 0.8333, 0.3333, 0.0647], ["C", 0.0, 0.6667, 0.0647], ["C", 0.0, 0.1667, 0.0647], ["Si", 0.1667, 0.5, 0.1037], ["Si", 0.3333, 0.8333, 0.1037], ["Si", 0.1667, 1.0, 0.1037], ["Si", 0.3333, 0.3333, 0.1037], ["Si", 0.5, 0.6667, 0.1037], ["Si", 0.5, 0.1667, 0.1037], ["Si", 0.6667, 0.5, 0.1037], ["Si", 0.8333, 0.8333, 0.1037], ["Si", 0.6667, 1.0, 0.1037], ["Si", 0.8333, 0.3333, 0.1037], ["Si", 0.0, 0.6667, 0.1037], ["Si", 0.0, 0.1667, 0.1037], ["C", 0.1667, 0.6667, 0.1167], ["C", 0.3333, 0.0, 0.1167], ["C", 0.1667, 0.1667, 0.1167], ["C", 0.3333, 0.5, 0.1167], ["C", 0.5, 0.8333, 0.1167], ["C", 0.5, 0.3333, 0.1167], ["C", 0.6667, 0.6667, 0.1167], ["C", 0.8333, 0.0, 0.1167], ["C", 0.6667, 0.1667, 0.1167], ["C", 0.8333, 0.5, 0.1167], ["C", 0.0, 0.8333, 0.1167], ["C", 0.0, 0.3333, 0.1167], ["Si", 0.1667, 0.6667, 0.1556], ["Si", 0.3333, 0.0, 0.1556], ["Si", 0.1667, 0.1667, 0.1556], ["Si", 0.3333, 0.5, 0.1556], ["Si", 0.5, 0.8333, 0.1556], ["Si", 0.5, 0.3333, 0.1556], ["Si", 0.6667, 0.6667, 0.1556], ["Si", 0.8333, 0.0, 0.1556], ["Si", 0.6667, 0.1667, 0.1556], ["Si", 0.8333, 0.5, 0.1556], ["Si", 0.0, 0.8333, 0.1556], ["Si", 0.0, 0.3333, 0.1556], ["C", 1.0, 0.5, 0.1684], ["C", 0.1667, 0.8333, 0.1684], ["C", 0.0, 0.0, 0.1684], ["C", 0.1667, 0.3333, 0.1684], ["C", 0.3333, 0.6667, 0.1684], ["C", 0.3333, 0.1667, 0.1684], ["C", 0.5, 0.5, 0.1684], ["C", 0.6667, 0.8333, 0.1684], ["C", 0.5, 1.0, 0.1684], ["C", 0.6667, 0.3333, 0.1684], ["C", 0.8333, 0.6667, 0.1684], ["C", 0.8333, 0.1667, 0.1684], ["Si", 1.0, 0.5, 0.2074], ["Si", 0.1667, 0.8333, 0.2074], ["Si", 0.0, 0.0, 0.2074], ["Si", 0.1667, 0.3333, 0.2074], ["Si", 0.3333, 0.6667, 0.2074], ["Si", 0.3333, 0.1667, 0.2074], ["Si", 0.5, 0.5, 0.2074], ["Si", 0.6667, 0.8333, 0.2074], ["Si", 0.5, 1.0, 0.2074], ["Si", 0.6667, 0.3333, 0.2074], ["Si", 0.8333, 0.6667, 0.2074], ["Si", 0.8333, 0.1667, 0.2074], ["C", 0.1667, 0.6667, 0.2204], ["C", 0.3333, 0.0, 0.2204], ["C", 0.1667, 0.1667, 0.2204], ["C", 0.3333, 0.5, 0.2204], ["C", 0.5, 0.8333, 0.2204], ["C", 0.5, 0.3333, 0.2204], ["C", 0.6667, 0.6667, 0.2204], ["C", 0.8333, 0.0, 0.2204], ["C", 0.6667, 0.1667, 0.2204], ["C", 0.8333, 0.5, 0.2204], ["C", 0.0, 0.8333, 0.2204], ["C", 0.0, 0.3333, 0.2204], ["H", 0.1667, 0.6667, 0.2425], ["H", 0.3333, 0.0, 0.2425], ["H", 0.1667, 0.1667, 0.2425], ["H", 0.3333, 0.5, 0.2425], ["H", 0.5, 0.8333, 0.2425], ["H", 0.5, 0.3333, 0.2425], ["H", 0.6667, 0.6667, 0.2425], ["H", 0.8333, 0.0, 0.2425], ["H", 0.6667, 0.1667, 0.2425], ["H", 0.8333, 0.5, 0.2425], ["H", 0.0, 0.8333, 0.2425], ["H", 0.0, 0.3333, 0.2425], ["Al", 0.3194, 0.8496, 0.9493], ["Al", 0.5244, 0.979, 0.7991], ["O", 0.633, 0.6789, 0.7808], ["O", 0.0753, 0.7287, 0.649], ["O", 0.2742, 0.4858, 0.9018], ["N", 0.283, 0.0179, 0.7347], ["N", 0.0482, 0.5753, 0.8966], ["O", 0.0221, 0.1977, 0.7065], ["Ca", 0.1951, 0.0551, 0.9282], ["O", 0.8524, 0.2346, 0.6619], ["Al", 0.1282, 0.9812, 0.8422], ["Al", 0.2644, 0.7851, 0.8395], ["O", 0.9977, 0.1427, 0.7748], ["Ca", 0.3496, 0.3803, 0.9379], ["N", 0.2513, 0.1634, 0.7865], ["O", 0.7153, 0.4605, 0.7734], ["Ca", 0.7361, 0.2929, 0.7474], ["N", 0.3233, 0.6892, 0.9612], ["O", 0.6706, 0.3316, 0.5968], ["O", 0.1582, 0.3225, 0.5978], ["Ca", 0.9728, 0.6172, 0.7875], ["Al", 0.6377, 0.3082, 0.8016], ["N", 0.9647, 0.8037, 0.9125], ["N", 0.6308, 0.5605, 0.917], ["Ca", 0.6527, 0.4927, 0.6257], ["O", 0.0022, 0.856, 0.7708], ["N", 0.5357, 0.1454, 0.7807], ["Ca", 0.4109, 0.6234, 0.7676], ["O", 0.4986, 0.8097, 0.6671], ["O", 0.6624, 0.805, 0.9662], ["N", 0.0928, 0.1545, 0.6498], ["Al", 0.0982, 0.367, 0.724], ["O", 0.6804, 0.4151, 0.8708], ["O", 0.3785, 0.2638, 0.8969], ["O", 0.0849, 0.6917, 0.7437], ["O", 0.2804, 0.8895, 0.9143], ["Ca", 0.662, 0.0171, 0.6346], ["Al", 0.1032, 0.7693, 0.8961], ["N", 0.2567, 0.4122, 0.8054], ["N", 0.0122, 0.9976, 0.5989], ["Ca", 0.2541, 0.6884, 0.6717], ["Ca", 0.4763, 0.6877, 0.6251], ["O", 0.5829, 0.2498, 0.6461], ["O", 0.1513, 0.836, 0.9648], ["O", 0.6686, 0.3315, 0.9677], ["O", 0.6387, 0.7682, 0.7175], ["Ca", 0.6753, 0.9768, 0.9393], ["O", 0.448, 0.8407, 0.7737], ["O", 0.9751, 0.3885, 0.7459], ["Al", 0.9731, 0.8187, 0.9514], ["O", 0.8053, 0.345, 0.8148], ["Ca", 0.4548, 0.9317, 0.7326], ["N", 0.3545, 0.1861, 0.9617], ["Al", 0.017, 0.1568, 0.6134], ["N", 0.6673, 0.6601, 0.6575], ["Ca", 0.1775, 0.9837, 0.625], ["Ca", 0.8295, 0.487, 0.9366], ["N", 0.5035, 0.0093, 0.6029], ["Ca", 0.4071, 0.0754, 0.8759], ["Al", 0.1808, 0.5431, 0.88], ["Al", 0.5701, 0.378, 0.901], ["O", 0.0786, 0.3934, 0.8533], ["O", 0.7016, 0.8539, 0.9055], ["Al", 0.6626, 0.5258, 0.847], ["O", 0.5937, 0.2398, 0.9167], ["O", 0.9851, 0.8639, 0.7133], ["O", 0.1548, 0.3276, 0.9668], ["Al", 0.513, 0.177, 0.613], ["Ca", 0.8316, 0.832, 0.6249], ["N", 0.3526, 0.184, 0.6023], ["Ca", 0.4934, 0.6771, 0.8887], ["Ca", 0.8571, 0.3467, 0.6239], ["N", 0.4939, 0.0069, 0.9619], ["O", 0.0085, 0.5219, 0.5971], ["Ca", 0.752, 0.6572, 0.7367], ["O", 0.4082, 0.9507, 0.8278], ["N", 0.3229, 0.6628, 0.855], ["Al", 0.6547, 0.6424, 0.9526], ["Al", 0.7746, 0.7398, 0.8995], ["O", 0.854, 0.1593, 0.9648], ["O", 0.6652, 0.1062, 0.7201], ["Ca", 0.9008, 0.2036, 0.8131], ["Al", 0.0519, 0.0194, 0.7872], ["Al", 0.013, 0.1602, 0.9523], ["O", 0.1726, 0.8184, 0.5966], ["O", 0.9893, 0.9743, 0.8221], ["Al", 0.6415, 0.7843, 0.6805], ["O", 0.4877, 0.509, 0.5993], ["N", 0.8529, 0.162, 0.6025], ["Al", 0.1836, 0.2915, 0.7749], ["O", 0.2555, 0.165, 0.8453], ["N", 0.8182, 0.4959, 0.7106], ["Ca", 0.6973, 0.2685, 0.6857], ["O", 0.7996, 0.6236, 0.8209], ["Ca", 0.1812, 0.2707, 0.8799], ["N", 0.5358, 0.3971, 0.819], ["N", 0.8234, 0.6605, 0.9659], ["Al", 0.9949, 0.535, 0.7233], ["O", 0.6623, 0.8373, 0.5996], ["O", 0.2474, 0.6189, 0.6299], ["O", 0.1327, 0.5201, 0.7038], ["Al", 0.5205, 0.1863, 0.951], ["Al", 0.2122, 0.5206, 0.8285], ["Ca", 0.3118, 0.3395, 0.6284], ["Al", 0.658, 0.5491, 0.7955], ["Al", 0.0991, 0.8614, 0.7399], ["O", 0.6831, 0.6826, 0.8633], ["Al", 0.1256, 0.6706, 0.618], ["Ca", 0.1422, 0.5035, 0.9391], ["O", 0.2448, 0.3903, 0.7444], ["Ca", 0.7368, 0.8279, 0.8223], ["Ca", 0.8889, 0.6864, 0.679], ["Ca", 0.91, 0.4797, 0.8547], ["Ca", 0.1586, 0.0899, 0.6997], ["Al", 0.9472, 0.1479, 0.6713], ["O", 0.8261, 0.6576, 0.5989], ["O", 0.5024, 0.5094, 0.9692], ["N", 0.1628, 0.8576, 0.8603], ["O", 0.1369, 0.6324, 0.8168], ["Al", 0.3345, 0.2913, 0.8169], ["O", 0.6931, 0.0038, 0.8112], ["O", 0.0785, 0.188, 0.9189], ["N", 0.0064, 0.9955, 0.964], ["Al", 0.3614, 0.1095, 0.7669], ["O", 0.9823, 0.4917, 0.9669], ["O", 0.8028, 0.964, 0.6752], ["Ca", 0.8059, 0.0061, 0.7248]]}, "definitions": "The barrier for holes is the channel's valence edge less the insulator's, and that for electrons is the insulator's conduction edge less the channel's. By our own rule, the glass's valence edge passes over one filled level for every 20 anions, which in oxides usually puts it 0.2 to 0.7 eV under the highest, and with nitrogen can put it further. Its conduction edge passes over up to as many empty levels that are spread over fewer than ten atoms.", "run_times": ["r²SCAN and HSE06 on the channel's crystal (8 atoms): 8 s on 16 vCPUs (Intel Xeon).", "melt, quench and vibrations of the glass with PET-MAD, 6 runs (121 atoms): 930 to 2,177 s each on 4 vCPUs (AMD EPYC, Intel Xeon).", "r²SCAN relaxation of the glass in the DFT code, 6 runs (121 atoms): 100 to 358 s each on 16 vCPUs (AMD EPYC, Intel Xeon).", "levels of the glass in the DFT code, once with HSE06 and twice with dielectric-dependent PBE0, 6 runs (121 atoms): 218 to 533 s each on 16 vCPUs (AMD EPYC, Intel Xeon).", "melt and quench of the insulator on the channel with PET-MAD, 10 runs (295 atoms): 823 to 1,951 s each on 16 vCPUs (AMD EPYC, Intel Xeon).", "r²SCAN relaxation of the stack in the DFT code, 10 runs (391 atoms): 175 to 945 s each on 16 vCPUs (AMD EPYC, Intel Xeon)."]}